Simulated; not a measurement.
{"material": "amorphous SiO₂/largely crystalline HfO₂ with an oxide layer of 75% Ga and 25% Sc", "family": "dipole layers between amorphous silica and largely crystalline hafnia", "design": {"dopant": "Sc", "codopant": "Ga", "share": 75}, "added_cations_1e14_per_cm2": {"Ga": 5.44, "Sc": 1.81}, "method": "Learned potentials made this structure. NEP89 quenched the two films, and PET-MAD relaxed them, and then, with every mass set to 25 u, melted the middle of the stack at 5000 K, held it at 3200 K for 4.5 ps, cooled it to 1400 K in 9 ps and then to 100 K, and relaxed it. r²SCAN at 500 eV (PAW, Γ point, dipole correction) then relaxed it for up to 12 steps, towards 0.12 eV/Å. Atoms tagged 0 stayed where the potentials put them, and those tagged 2 moved as one body. The undoped stacks' and crystalline oxides' values were calculated beforehand in the DFT code, with the same PAW files. A threshold shift is the vacuum step of a blank, which is the same stack with a layer of HfO₂, less this stack's.", "check_against_measurements": "This method missed its check: for six elements, differences between mean shifts were 0.32 V off, where 0.25 was allowed and predicting no change gives 0.44. That supports a large change's direction, and not its size. The other quantities are unchecked. No measured shift was compared for Ga. Measured with Sc alone, in other stacks: −0.05 V for a whole film of its oxide, with fixed charge taken out (Adachi et al., ECS Transactions 11(4), 157, 2007).", "limits": "There is no silicon channel, gate metal or fixed charge, and the layer was put at the interface by hand. The potentials have no explicit long-range electrostatics. PET-MAD's energies favour large dipoles more than r²SCAN's do, so it probably exaggerates differences between layers. The slab's free faces can set its gap. The melt's height is fixed by an assumed volume for each oxide, which the added thickness mostly repeats.", "note": "This is one small glass. Its step scatters from glass to glass by 0.6 to 1.2 V, depending on the layer, so only the mean of many is a prediction. A state's shares are as the DFT code divides it among the atoms, and another division would give other shares.", "zero_of_the_shifts": "The blank only adds HfO₂ to HfO₂, which should shift nothing, yet its vacuum step lies 0.26 ± 0.05 V from that of the stack with no layer, for an unknown cause. So the zero of these shifts is unsure by about that much, and those from the blank were mostly more negative than the measured ones.", "threshold_shift_of_all_cells_V": {"mean": 0.043, "standard_error": 0.068, "cells": 127, "mean_from_the_stack_with_no_layer": 0.308}, "r2SCAN": {"vacuum_step_hafnia_less_silica_eV": -1.005, "slab_gap_eV": 4.027, "highest_filled_state_shares": {"O": 0.95, "Si": 0.0, "Hf": 0.04, "Ga": 0.0, "Sc": 0.0}, "lowest_empty_state_shares": {"O": 0.52, "Si": 0.06, "Hf": 0.06, "Ga": 0.25, "Sc": 0.1}, "threshold_shift_V": -0.54, "largest_force_left_eV_per_angstrom": 0.102, "dopants": {"Ga": {"effective_coordination_number": 3.92, "oxygen_bond_angstrom": 1.867, "share_of_its_oxygens_on_Si": 0.47, "share_of_its_oxygens_on_Hf": 0.47}, "Sc": {"effective_coordination_number": 5.57, "oxygen_bond_angstrom": 2.134, "share_of_its_oxygens_on_Si": 0.42, "share_of_its_oxygens_on_Hf": 0.83}}, "Si_O_Si_bridges": 41, "oxygens_on_one_Si": 13, "O_O_bonds": 0}, "structure_from_the_learned_potentials": {"cell_angstrom": [10.5, 10.5, 29.0], "elements": "O Si Si Si O O O Si O O O O O O O Si O O Si Si O O Si O O Si O O Si O Si O Si O Si O O O Si O O O O O Si Si O O O Si O O O O Si O O Si O O O O O Si O Si O Si Si Si O O O O O Hf O Hf O O Hf Hf Hf Hf Hf O O O Hf O O O O Hf O Hf O O O O O O O O O O O O O Hf O Hf Hf O Hf Hf O O O O Hf Hf O O O Hf O O Hf O Hf Hf Hf O O O Hf O O O O Hf O O Ga O O Ga Ga Sc O Sc Ga O O O O O O O O Ga O Ga", "tags": "11101010011010101100010010001110100001111110111101101010100001010011101011112111111121212122222122121222122212212221111121112221112222112212212111111111111111111111", "positions_angstrom": [[7.031, 7.821, 17.417], [6.124, 9.442, 10.685], [0.944, 6.314, 14.421], [6.634, 8.382, 7.757], [9.263, 3.546, 13.965], [3.826, 2.789, 9.072], [7.254, 10.406, 11.314], [9.465, 2.589, 8.525], [0.504, 2.255, 8.061], [8.73, 6.049, 13.011], [1.673, 5.544, 13.181], [0.215, 10.23, 8.019], [5.844, 8.28, 11.793], [9.564, 5.928, 6.338], [4.694, 10.216, 10.651], [0.152, 10.073, 6.383], [9.811, 0.274, 11.807], [4.653, 0.47, 13.276], [8.408, 1.641, 6.088], [4.251, 2.934, 7.533], [5.741, 6.997, 7.759], [2.469, 9.896, 12.212], [5.97, 5.375, 7.68], [7.142, 5.053, 6.616], [7.942, 4.074, 11.53], [5.689, 0.572, 6.35], [8.088, 7.968, 7.214], [10.138, 7.206, 8.648], [0.014, 1.577, 11.122], [7.955, 9.74, 15.663], [6.556, 4.512, 10.753], [8.391, 1.663, 7.723], [3.964, 3.092, 10.658], [6.766, 9.087, 9.2], [2.854, 0.858, 6.396], [1.548, 0.157, 5.724], [4.211, 0.313, 5.68], [1.207, 0.927, 10.223], [10.474, 6.447, 10.001], [2.833, 5.276, 17.701], [5.549, 3.27, 11.036], [9.948, 7.437, 11.156], [3.278, 4.438, 11.285], [4.683, 4.481, 7.233], [9.463, 7.45, 12.706], [5.672, 6.935, 12.68], [6.194, 5.851, 11.577], [9.425, 2.248, 10.104], [3.076, 2.492, 6.471], [7.792, 0.793, 15.231], [0.663, 5.115, 10.189], [6.43, 4.784, 9.116], [0.349, 7.735, 13.652], [9.149, 4.119, 8.129], [8.207, 4.465, 13.113], [2.651, 0.53, 8.006], [4.122, 6.441, 12.917], [9.586, 7.378, 7.115], [9.504, 0.503, 5.69], [8.792, 3.213, 5.69], [6.974, 1.133, 5.5], [3.439, 1.835, 11.508], [6.045, 9.573, 6.845], [3.762, 0.287, 11.878], [5.433, 1.809, 7.387], [8.686, 4.574, 6.635], [10.17, 5.702, 15.125], [8.4, 10.329, 12.43], [3.19, 5.086, 12.774], [1.196, 0.878, 8.64], [0.568, 0.554, 14.432], [10.424, 8.464, 6.218], [8.548, 2.617, 19.868], [2.662, 9.011, 14.862], [1.409, 2.629, 19.827], [9.653, 3.964, 16.051], [10.172, 1.259, 21.685], [3.293, 4.109, 19.373], [4.912, 8.292, 19.793], [10.244, 5.312, 17.672], [4.989, 1.622, 17.443], [10.172, 4.037, 19.421], [1.379, 6.605, 18.172], [6.721, 9.054, 19.214], [6.672, 5.038, 23.074], [3.645, 3.968, 13.893], [4.923, 8.99, 23.438], [4.838, 2.566, 19.757], [4.923, 7.622, 21.968], [1.125, 3.387, 15.405], [3.167, 3.787, 21.488], [6.671, 6.505, 21.679], [10.175, 3.787, 21.491], [10.171, 5.036, 23.076], [3.17, 1.258, 21.682], [10.157, 9.322, 19.316], [4.919, 3.74, 23.438], [1.424, 8.986, 23.44], [4.544, 5.978, 15.823], [10.171, 6.506, 21.683], [5.989, 0.034, 18.162], [1.424, 3.739, 23.45], [1.421, 0.929, 23.5], [8.421, 0.933, 23.499], [3.338, 0.338, 18.145], [8.418, 6.184, 23.497], [6.679, 3.785, 21.49], [4.923, 0.931, 23.492], [8.292, 5.105, 19.332], [4.922, 2.372, 21.967], [6.679, 9.035, 21.485], [1.515, 1.334, 18.301], [1.421, 7.621, 21.965], [1.42, 6.183, 23.497], [8.422, 7.623, 21.966], [3.138, 4.25, 16.027], [10.181, 7.848, 17.856], [5.046, 5.082, 19.274], [5.091, 3.558, 16.053], [1.456, 7.869, 19.802], [10.172, 10.283, 23.071], [3.121, 9.171, 19.308], [8.393, 7.772, 19.748], [6.769, 2.601, 17.918], [3.173, 6.507, 21.683], [6.674, 10.286, 23.07], [10.174, 9.035, 21.484], [1.436, 10.38, 19.72], [6.585, 3.866, 19.427], [8.371, 10.303, 19.401], [1.421, 2.374, 21.974], [8.424, 2.376, 21.972], [3.171, 10.282, 23.07], [8.427, 3.741, 23.449], [2.856, 8.004, 17.662], [2.03, 6.435, 15.62], [3.17, 5.035, 23.074], [6.675, 1.257, 21.68], [6.24, 1.228, 15.515], [4.923, 6.183, 23.5], [8.425, 8.989, 23.441], [8.549, 6.585, 17.99], [3.171, 9.034, 21.483], [7.806, 5.191, 16.49], [6.191, 5.141, 15.54], [0.633, 2.558, 12.21], [8.716, 1.881, 16.018], [4.029, 10.262, 14.914], [6.702, 8.419, 15.635], [5.129, 2.428, 14.285], [4.96, 8.935, 15.796], [8.569, 1.437, 18.166], [0.498, 2.311, 13.981], [3.094, 2.848, 17.685], [8.579, 8.777, 12.934], [3.791, 1.436, 15.605], [7.993, 0.856, 13.608], [10.241, 2.828, 17.802], [1.385, 5.201, 19.685], [10.349, 0.275, 17.873], [6.407, 7.132, 14.165], [1.406, 9.663, 13.684], [6.762, 4.256, 13.935], [3.571, 7.606, 15.957]]}, "structure_after_r2SCAN": {"cell_angstrom": [10.5, 10.5, 29.0], "elements": "O Si Si Si O O O Si O O O O O O O Si O O Si Si O O Si O O Si O O Si O Si O Si O Si O O O Si O O O O O Si Si O O O Si O O O O Si O O Si O O O O O Si O Si O Si Si Si O O O O O Hf O Hf O O Hf Hf Hf Hf Hf O O O Hf O O O O Hf O Hf O O O O O O O O O O O O O Hf O Hf Hf O Hf Hf O O O O Hf Hf O O O Hf O O Hf O Hf Hf Hf O O O Hf O O O O Hf O O Ga O O Ga Ga Sc O Sc Ga O O O O O O O O Ga O Ga", "tags": "11101010011010101100010010001110100001111110111101101010100001010011101011112111111121212122222122121222122212212221111121112221112222112212212111111111111111111111", "positions_angstrom": [[7.094, 7.834, 17.224], [6.098, 9.514, 10.631], [0.963, 6.362, 14.3], [6.634, 8.382, 7.757], [9.292, 3.586, 13.843], [3.826, 2.789, 9.072], [7.242, 10.478, 11.226], [9.465, 2.589, 8.525], [0.504, 2.255, 8.061], [8.728, 6.088, 12.923], [1.678, 5.635, 13.03], [0.215, 10.23, 8.019], [5.792, 8.359, 11.725], [9.564, 5.928, 6.338], [4.677, 10.296, 10.531], [0.152, 10.073, 6.383], [9.851, 0.237, 11.726], [4.711, 0.454, 13.145], [8.408, 1.641, 6.088], [4.251, 2.934, 7.533], [5.741, 6.997, 7.759], [2.48, 9.924, 12.119], [5.97, 5.375, 7.68], [7.142, 5.053, 6.616], [7.977, 4.111, 11.432], [5.689, 0.572, 6.35], [8.088, 7.968, 7.214], [10.138, 7.206, 8.648], [0.033, 1.571, 11.088], [7.98, 9.786, 15.504], [6.565, 4.542, 10.733], [8.391, 1.663, 7.723], [3.972, 3.135, 10.642], [6.766, 9.087, 9.2], [2.854, 0.858, 6.396], [1.548, 0.157, 5.724], [4.211, 0.313, 5.68], [1.244, 0.936, 10.212], [10.517, 6.422, 9.971], [2.907, 5.286, 17.518], [5.549, 3.313, 11.065], [10.035, 7.425, 11.122], [3.288, 4.518, 11.16], [4.683, 4.481, 7.233], [9.465, 7.484, 12.634], [5.676, 6.997, 12.586], [6.224, 5.916, 11.5], [9.424, 2.232, 10.094], [3.076, 2.492, 6.471], [7.814, 0.833, 15.068], [0.695, 5.084, 10.124], [6.43, 4.784, 9.116], [0.34, 7.8, 13.586], [9.149, 4.119, 8.129], [8.235, 4.502, 13.011], [2.651, 0.53, 8.006], [4.124, 6.508, 12.801], [9.586, 7.378, 7.115], [9.504, 0.503, 5.69], [8.792, 3.213, 5.69], [6.974, 1.133, 5.5], [3.441, 1.897, 11.515], [6.045, 9.573, 6.845], [3.764, 0.324, 11.79], [5.433, 1.809, 7.387], [8.686, 4.574, 6.635], [10.19, 5.737, 14.983], [8.409, 10.348, 12.311], [3.193, 5.162, 12.649], [1.196, 0.878, 8.64], [0.609, 0.556, 14.341], [10.424, 8.464, 6.218], [8.613, 2.624, 19.649], [2.696, 9.019, 14.732], [1.479, 2.633, 19.602], [9.675, 3.984, 15.903], [10.242, 1.26, 21.454], [3.354, 4.114, 19.164], [4.982, 8.303, 19.569], [10.306, 5.321, 17.486], [5.054, 1.651, 17.265], [10.243, 4.045, 19.214], [1.446, 6.614, 17.963], [6.791, 9.068, 19.0], [6.742, 5.039, 22.842], [3.647, 4.021, 13.737], [4.993, 8.991, 23.207], [4.907, 2.562, 19.512], [4.993, 7.623, 21.736], [1.167, 3.422, 15.257], [3.237, 3.788, 21.256], [6.741, 6.507, 21.448], [10.245, 3.788, 21.259], [10.241, 5.037, 22.845], [3.239, 1.259, 21.451], [10.236, 9.328, 19.087], [4.988, 3.742, 23.207], [1.494, 8.988, 23.208], [4.584, 5.991, 15.639], [10.24, 6.507, 21.452], [6.07, 0.057, 17.966], [1.493, 3.741, 23.219], [1.49, 0.93, 23.269], [8.491, 0.934, 23.268], [3.413, 0.34, 17.925], [8.488, 6.186, 23.266], [6.748, 3.786, 21.259], [4.992, 0.932, 23.261], [8.358, 5.117, 19.125], [4.992, 2.373, 21.735], [6.749, 9.036, 21.253], [1.579, 1.332, 18.076], [1.491, 7.622, 21.734], [1.49, 6.184, 23.266], [8.492, 7.624, 21.734], [3.163, 4.252, 15.853], [10.253, 7.858, 17.629], [5.11, 5.078, 19.052], [5.12, 3.569, 15.875], [1.524, 7.886, 19.581], [10.241, 10.284, 22.839], [3.196, 9.18, 19.09], [8.467, 7.776, 19.527], [6.845, 2.622, 17.702], [3.243, 6.508, 21.452], [6.744, 10.288, 22.838], [10.244, 9.037, 21.252], [1.507, 10.392, 19.493], [6.665, 3.888, 19.203], [8.45, 10.303, 19.191], [1.491, 2.375, 21.743], [8.493, 2.377, 21.741], [3.24, 10.284, 22.838], [8.496, 3.742, 23.218], [2.924, 8.009, 17.465], [2.062, 6.452, 15.485], [3.24, 5.037, 22.843], [6.745, 1.259, 21.448], [6.267, 1.27, 15.344], [4.993, 6.184, 23.269], [8.495, 8.991, 23.209], [8.624, 6.606, 17.791], [3.241, 9.036, 21.251], [7.844, 5.19, 16.324], [6.216, 5.136, 15.403], [0.659, 2.571, 12.146], [8.759, 1.903, 15.841], [4.053, 10.28, 14.776], [6.74, 8.456, 15.472], [5.142, 2.45, 14.098], [5.002, 8.96, 15.634], [8.622, 1.429, 17.972], [0.531, 2.304, 13.901], [3.137, 2.852, 17.485], [8.546, 8.791, 12.803], [3.809, 1.478, 15.406], [8.028, 0.911, 13.458], [10.292, 2.832, 17.604], [1.449, 5.214, 19.487], [10.416, 0.277, 17.651], [6.44, 7.178, 14.038], [1.412, 9.653, 13.586], [6.782, 4.279, 13.795], [3.631, 7.613, 15.769]]}, "run_times": ["melt and quench of 2 cells with the learned potential PET-MAD, 64 runs (164 atoms): 2,055 to 5,384 s each on 4 vCPUs (AMD EPYC, Intel Xeon).", "r²SCAN relaxation, 128 runs (164 atoms): 103 to 858 s each on 16 vCPUs (AMD EPYC, Intel Xeon).", "HSE06 single point, 4 runs (164 atoms): 388 to 704 s each on 16 vCPUs (AMD EPYC, Intel Xeon)."]}